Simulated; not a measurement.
{"formula": "Ti4Sn2BN", "space_group": "P-3m1", "property": "plasma frequency and Fermi velocity", "method": {"name": "r²SCAN", "program": "The DFT code and BoltzTraP2 26.3.1", "known_error": "In our tests on 28 metals, its plasma frequencies missed the measured ones by 13% in the median and were mostly too high, most of all in the magnets Fe and FeSn, at 1.7 and 2.6 times the measured."}, "notes": ["BoltzTraP2 interpolated the bands from 198 irreducible k-points. The sums over the Fermi surface are at 300 K, without spin–orbit coupling. The plasma frequency is Drude's, unscreened. All electrons are taken to have one mean free path λ, which isn't calculated. Correlations that make electrons heavier are left out."], "structure": {"cell": {"a": 3.202, "c": 13.675}, "sites": [["Ti", "2d", "1/3", "2/3", 0.0858], ["Ti", "2d", "1/3", "2/3", 0.4244], ["Sn", "2d", "1/3", "2/3", 0.7445], ["B", "1a", 0, 0, 0], ["N", "1b", 0, 0, 0.5]], "relaxed_in": "r²SCAN", "starting_structure": "a calculated one from the Open Quantum Materials Database"}, "values": {"plasma_frequency_eV": 4.01, "rms_fermi_velocity_1e5_m_per_s": 4.75, "resistivity_times_mean_free_path_1e-16_ohm_m2": 15.7, "lowest_plasma_frequency_eV": 2.6, "highest_plasma_frequency_eV": 4.55, "resistivity_times_mean_free_path_along_best_axis_1e-16_ohm_m2": 12.0, "resistivity_times_mean_free_path_along_worst_axis_1e-16_ohm_m2": 41.5}, "ground_state": {"method": "r²SCAN", "program": "dft", "energy_above_hull_meV_per_atom": 70, "magnetic_order": "none"}, "notes_on_the_results": {"notes": ["The plasma frequency is 4.55 eV in the ab plane and 2.60 along c, with a root mean square of 4.01. On their own k-mesh, these sums have 0.41 states per eV and atom at the Fermi level.", "The resistivity times λ is 12.0 × 10⁻¹⁶ Ω m² in the ab plane and 41.5 along c, with a harmonic mean of 15.7."]}, "run_times": {"this_property": ["r²SCAN single point with band energies (8 atoms, 432 k-points, bands at 100 k-points): 14 s on 4 vCPUs (AMD EPYC).", "r²SCAN single point with band energies, 2 runs (8 atoms, 432 k-points): 7 s (bands at 198 k-points) and 10 s (bands at 320 k-points) on 16 vCPUs (AMD EPYC).", "BoltzTraP2, band interpolation and Boltzmann transport, 2 runs (8 atoms): 8 s (8 bands, 100 irreducible k-points) and 8 s (7 bands, 198 irreducible k-points) on 4 vCPUs (AMD EPYC).", "Together these used 6.5 vCPU-minutes."]}}